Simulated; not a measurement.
{"fragment": "MoO2Cl2", "formula": "MoO2Cl2", "covered_by": "CH3*, 8 in the cell, or 6.5 a nm²", "face": "tetragonal MoSi₂(112)", "about": "Part of a network of reactions for the thermal atomic layer deposition of MoSi2 on itself. The slab was cut from the crystal at rev-vdW-DF2's lattice (a = 3.215, c = 7.867 Å), and is 8.3 Å thick, with its lowest 57% of atoms held and Si outermost. In rev-vdW-DF2 it had the lowest surface energy of 19 endings of 9 low-index faces that aren't polar, each in its smallest cell, at chemical potentials midway between those of the film's equilibria with its two neighbouring solids. In rev-vdW-DF2's tests of this slab with Cl, CO and an adatom, a finer k-mesh than the energies' moved an energy of adsorption by up to 0.02 eV (1.8%), a wider cell (where the site was the same) by 0.03 eV (2.3%), and more held layers by 0.09 eV (7.4%), where the percentages are of those energies' mean size. Its outer atoms shift off their symmetric places, in patterns that lie within 0.02 eV a cell of one another. The film is taken to be this form of the crystal, though it may grow in another, or be amorphous.", "method": "Plane-wave PAW DFT in our DFT code. rev-vdW-DF2 made the structures and vibrations, from starts that learned potentials proposed, and r²SCAN+rVV10, optB88-vdW and RPBE are single points on those structures. optB88-vdW is close kin to rev-vdW-DF2, so their agreement shows little. RPBE has no dispersion, so it binds large fragments too weakly, to the slab and to each other. A star marks what is adsorbed. Energies are electronic, with no zero-point energy unless they say so. PET-MAD ran with D3 dispersion. The slab is Mo24Si60, with its lowest 48 atoms held, in a cell of 1.24 nm² by 25 Å, with a dipole correction. Its k-mesh is 2×2 shifted for structures and 3×3 for energies, which are extrapolated from a Gaussian smearing of 0.2 eV. Each energy had a search for lower electronic states. rev-vdW-DF2's also tested for a magnet, and the other methods have spin only where it found one. In a bond or a structure the slab's atoms are marked (s) and the layer's (l), and z is from the slab's highest atom under the layer alone. Atoms count as bonded within 1.22 times the sum of their covalent radii plus 0.1 Å, and hollows of different stacking aren't told apart. Wavenumbers are with the slab held still, so by the reduced mass the stretch of a bond to one of its atoms is too low, by up to about half where that atom is much the lighter. The layer is held still too, so the stretch of a heavy atom's bond to one of its light atoms can be several times too low. The layer's copies are spectators, and whatever the equation names is added to them. Every structure has that same count, which stay whole on the slab but are arranged anew, and its energy is taken against the layer alone, as its own search arranged it, which needn't be the lowest way. What is added can squeeze the spectators into the rest of a small cell, which can cost more than on a wide face at this coverage. Only a metal atom that is added, bare or in a complex, may bond to spectators, and not if one of its ligands is their like. Any other bond to one counts as another species, and so as another step. Whether such a layer would form, or last at a process's temperature, isn't tested here.", "the_layer_alone_in_rev-vdW-DF2": {"copies_by_their_bonds": {"C to 1 Si": 7, "C to 1 Mo and 1 Si; H to 1 Mo": 1}, "it_rebuilds_the_face": "It moves atoms of the slab by up to about 1.2 Å."}, "known_errors": ["Against 9 binding energies of H, O and small molecules on Ru, Rh and Ir, derived from measurements, the mean absolute error was 0.33 eV (29% of the mean size) in rev-vdW-DF2, 0.49 (43%) in r²SCAN+rVV10, 0.33 (29%) in optB88-vdW and 0.29 (25%) in RPBE. In rev-vdW-DF2, all of them were too strong. RPBE's error is mostly that of NH₃ and two alkanes, which it binds too weakly or not at all. In rev-vdW-DF2, 7 differences between them of over 0.2 eV (0.61 on average) were 25% off, and 100% had the right sign. So rev-vdW-DF2 missed our pass mark (0.2 eV and 25%, with differences under 50% off and 85% right in sign). Trends between faces are barely tested. No measured case had a halogen, a precursor or a large ligand, or was on Mo or a compound.", "In all 26 whole reactions that were checked against tabulated enthalpies (of metal halides, carbonyls and RuO₄), all four methods put the way from the gaseous precursor to the film too far uphill, by a mean 1.6 to 1.9 eV a molecule (47% to 57% of the mean size). Their spread doesn't show this error, and how it's shared among the steps is unknown.", "That check is of clean faces. Among spectators only two values were checked, water's binding among O on Ru and CO's barrier to burning among O on Rh (with 0.44 of a layer, against the measured 0.5), and the mean absolute error was 0.18 eV (20% of the mean size) in rev-vdW-DF2, 0.33 (37%) in r²SCAN+rVV10, 0.18 (21%) in optB88-vdW and 0.27 (30%) in RPBE. These are too few for a pass.", "A lower arrangement may exist. A fragment that is no step's reactant has seldom had such a start.", "Of 161 random states and tops on covered faces, a search twice as long from another seed found one lower by over 0.1 eV for 29 (18%), by 1.12 eV at most, and only a higher one for 25. It found one for 1 of the 2 that had none.", "In 14 random cases with no spin in the narrower cells, VASP's r²SCAN+rVV10 gave the saddles' heights over their two ends within 0.008 eV of this program's on average (1.0% of their mean size), and 0.04 eV at worst."], "search": "The learned potential PET-MAD relaxed 112 starts, and then 64 changes to the lowest. The starts brought the free molecule down onto the layer or into a hole in it, or took its poses from the clean face, so a lower form may lie behind a barrier. Some were set aside, as one of the slab's atoms left its site (19 starts); it broke up (14 starts). Another learned potential relaxed the lowest again. DFT relaxed 4 of the proposed structures.", "reaction": "MoO2Cl2(g) → MoO2Cl2*", "its_energy_eV": {"covered": {"rev-vdW-DF2": -2.5, "r²SCAN+rVV10": -3.01, "optB88-vdW": -2.67, "RPBE": -0.01, "range": "3.00 eV, 147% of their mean size (0.51 eV without RPBE)", "signs": "too near zero to tell"}, "clean": {"rev-vdW-DF2": -2.96, "r²SCAN+rVV10": -3.25, "optB88-vdW": -3.02, "RPBE": -1.4}}, "rise_from_the_clean_face_eV": {"rev-vdW-DF2": 0.46, "r²SCAN+rVV10": 0.24, "optB88-vdW": 0.35, "RPBE": 1.39, "range": "1.15 eV, 189% of their mean size (0.22 eV without RPBE)", "signs": "agree"}, "entrance": "PET-MAD pressed the molecule through the layer onto the slab and lifted it off in several ways, and DFT relaxed only the highest point of the lowest one or two, with the height of its centre held and springs that keep its bonds from stretching far, which can raise it. A point whose layer then moved by over 0.8 Å is passed over, so the easiest way in may be lower. It lay 5.6 Å from the slab, and at -0.18 eV against the free molecule in rev-vdW-DF2. So no clear barrier over the gas was seen, but the potential may hide one further in. The layer moved by up to 0.4 Å in that relaxation, so a point further in may lie higher.", "in_rev-vdW-DF2": {"bonded": "Mo to 2 Mo and 5 Si; Cl to 1 Si; O to 1 Mo and 1 Si; O to 2 Si", "bonded_on_the_clean_face": "Mo to 1 Mo and 3 Si; O to 1 Si (×2)", "bonds_to_the_slab_Å": {"Mo1–Si(s)": [2.52, 2.56, 2.64, 2.69, 2.95], "Mo1–Mo(s)": [3.05, 3.13], "Cl2–Si(s)": [2.25], "O4–Si(s)": [1.74], "O4–Mo(s)": [2.11], "O5–Si(s)": [1.76, 1.77]}, "own_bonds_Å": {"Mo1–Cl2": 2.56, "Mo1–Cl3": 2.42, "Mo1–O4": 2.08, "Mo1–O5": 2.2}, "bader_charge_e": -2.99, "bader_charges_e": {"Mo1": 1.06, "Cl2": -0.62, "Cl3": -0.59, "O4": -1.3, "O5": -1.53}, "work_function_eV": {"the_layer_alone": 4.03, "with_it": 4.71}, "to_the_nearest_spectators_Å": ["Cl3–H(l) 2.42", "Cl2–H(l) 2.61", "O4–H(l) 2.61"], "structure_Å": "Mo1 0.00 0.00 0.36; Cl2 -1.88 0.97 1.79; Cl3 1.14 0.34 2.47; O4 1.28 -1.62 0.12; O5 -1.10 -1.82 0.92; Si(s) -0.02 -0.13 -2.15; Mo(s) -0.75 2.26 -1.54; Mo(s) 2.40 -0.82 -1.47; Si(s) 1.69 1.62 -0.85; Si(s) -1.72 -1.75 -0.74; Si(s) -2.35 0.67 -0.38; Si(s) 0.20 -2.94 0.49; H(l) 3.52 0.40 2.04; H(l) -4.31 1.91 1.99; H(l) 3.21 -1.91 1.84"}, "doubts": ["Some of these results are doubtful; see the notes after them."], "notes_on_the_results": {"doubts": ["MoO2Cl2*, with the layer, moves an atom of the slab by about 1.5 Å, so it doesn't simply lie on the face as that was cut.", "On PET-MAD 16 of 112 starts of MoO2Cl2* broke up, so it may split where it reaches the slab, as most of those starts put it in a ready hole in the layer. Its state is only the lowest that stayed whole.", "In rev-vdW-DF2 1 of 5 starts of MoO2Cl2* on the clean face didn't stay as they were. The lowest of those became MoOCl2* + O*, 0.07 eV below the given state, which may be short-lived."]}, "run_times": ["a search for a fragment's layers with the learned potential PET-MAD (156 atoms): 6,639 s on 16 vCPUs (AMD EPYC).", "anneals by molecular dynamics, and relaxations with a learned potential, and not DFT (116 atoms): 93 s on one shared H100.", "relaxations with a learned potential, and not DFT, 2 runs (116 to 121 atoms): 1 s each on one shared H100.", "rev-vdW-DF2 relaxation of a slab in our DFT code, 9 runs (116 to 121 atoms): 142 to 344 s each on 16 vCPUs (AMD EPYC, Intel Xeon).", "rev-vdW-DF2 single point on a slab in our DFT code, with a search for lower electronic states, 6 runs (116 to 121 atoms): 53 to 902 s each on 16 vCPUs (AMD EPYC, Intel Xeon).", "a search for a fragment's poses with the learned potential PET-MAD (89 atoms): 1,492 s on 16 vCPUs (AMD EPYC).", "a search for a fragment's poses among spectators with the learned potential PET-MAD (121 atoms): 1,686 s on 16 vCPUs (AMD EPYC).", "r²SCAN+rVV10 single point on a slab in our DFT code, with a search for lower electronic states, 4 runs (116 to 121 atoms): 89 to 158 s each on 16 vCPUs (AMD EPYC).", "optB88-vdW single point on a slab in our DFT code, with a search for lower electronic states, 4 runs (116 to 121 atoms): 68 to 87 s each on 16 vCPUs (AMD EPYC, Intel Xeon).", "RPBE single point on a slab in our DFT code, with a search for lower electronic states, 4 runs (116 to 121 atoms): 31 to 62 s each on 16 vCPUs (AMD EPYC, Intel Xeon).", "rev-vdW-DF2 force constants of an adsorbate by finite differences in our DFT code (121 atoms): 549 s on 16 vCPUs (Intel Xeon).", "rev-vdW-DF2 relaxation with a molecule's height held in our DFT code, with the learned potential PET-MAD choosing the steps, 2 runs (121 atoms): 216 to 222 s each on 16 vCPUs (AMD EPYC)."]}